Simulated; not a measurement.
{"formula": "Fe2O(BO3)", "space_group": "Pc", "property": "magnetic ground state among collinear orders", "method": {"name": "r²SCAN+U (U = 2.5 eV on Fe)", "program": "dft", "known_error": "On oxides and halides with a U in our tests, it told rightly whether a magnet has a net moment or is an antiferromagnet in 158 of 184, missed measured ordered moments by 0.3 μB on average, and gave an order to 10 of 11 that really have none. Its competing phases and elements may have used any of our builds. Put on one zero, their energies agreed within 0.13 meV per atom in nine of ten, but about one magnetic run in fifty ended in another state."}, "notes": ["The moments are spins alone, and a site's is that within a sphere whose radius is about 0.4 of its atom's shortest bond.", "A label such as Fe1 counts that element's sites, in the structure's order.", "In our tests on oxides, the gap in r²SCAN with a U missed measured ones by 0.5 eV on average, and was about as often too wide as too narrow."], "caution": "Some of these results are doubtful; see the notes after them.", "values": {"magnetic_order": "ferrimagnetic", "kind_of_order_is_decided_in_this_method": true, "net_moment_μB_per_formula_unit": 0.0, "site_moments_μB": {"Fe1": 3.91, "Fe2": -3.41, "Fe3": -3.42, "Fe4": 3.38, "Fe5": -3.93, "Fe6": 3.38, "Fe7": 3.92, "Fe8": -3.95, "O1": 0.04, "O2": 0.1, "O3": -0.17, "O4": -0.04, "O5": -0.23, "O6": -0.03, "O7": 0.1, "O9": -0.11, "O12": 0.1, "O13": 0.04, "O14": 0.1, "O16": -0.04}, "list_of_orders": [{"order": "the ground state's order (spins opposed in none of the Fe5–Fe8 pairs at 2.97 Å, none of the Fe3–Fe5 pairs at 2.99 Å, none of the Fe2–Fe3 pairs at 3.04 Å and all of the Fe3–Fe6 pairs at 3.23 Å)", "energy_meV_per_magnetic_atom": -75}, {"order": "spins opposed in none of the Fe5–Fe8 pairs at 2.97 Å, none of the Fe3–Fe5 pairs at 2.99 Å, none of the Fe2–Fe3 pairs at 3.04 Å and half of the Fe3–Fe6 pairs at 3.23 Å", "energy_meV_per_magnetic_atom": -74}, {"order": "spins opposed in none of the Fe5–Fe8 pairs at 2.97 Å, none of the Fe3–Fe5 pairs at 2.99 Å, all of the Fe2–Fe3 pairs at 3.04 Å and all of the Fe3–Fe6 pairs at 3.23 Å", "energy_meV_per_magnetic_atom": -69}, {"order": "spins opposed in all of the Fe5–Fe8 pairs at 2.97 Å, all of the Fe3–Fe5 pairs at 2.99 Å, none of the Fe2–Fe3 pairs at 3.04 Å and all of the Fe3–Fe6 pairs at 3.23 Å", "energy_meV_per_magnetic_atom": -52}, {"order": "parallel spins", "energy_meV_per_magnetic_atom": 0}]}, "structure": {"cell": {"a": 6.367, "b": 9.382, "c": 9.298, "beta": 90.06}, "sites": [["Fe", "2a", 0, 0.0503, 0], ["Fe", "2a", 0.0035, 0.3192, 0.4789], ["Fe", "2a", 0.251, 0.1857, 0.7249], ["Fe", "2a", 0.253, 0.4445, 0.2031], ["Fe", "2a", 0.4988, 0.3143, 0.4864], ["Fe", "2a", 0.5009, 0.0593, 0.9992], ["Fe", "2a", 0.7492, 0.4462, 0.2043], ["Fe", "2a", 0.7513, 0.1809, 0.7162], ["B", "2a", 0.2458, 0.1269, 0.2662], ["B", "2a", 0.5178, 0.3721, 0.9384], ["B", "2a", 0.7569, 0.1282, 0.264], ["B", "2a", 0.9858, 0.373, 0.9369], ["O", "2a", 0.2349, 0.0023, 0.3471], ["O", "2a", 0.2334, 0.1202, 0.1198], ["O", "2a", 0.2663, 0.3683, 0.6104], ["O", "2a", 0.2685, 0.2575, 0.3334], ["O", "2a", 0.5154, 0.1303, 0.5881], ["O", "2a", 0.5179, 0.2424, 0.8678], ["O", "2a", 0.5175, 0.3754, 0.0846], ["O", "2a", 0.5205, 0.5003, 0.3624], ["O", "2a", 0.7382, 0.3678, 0.6189], ["O", "2a", 0.7379, 0.2581, 0.3327], ["O", "2a", 0.7652, 0.0016, 0.3421], ["O", "2a", 0.768, 0.1215, 0.1183], ["O", "2a", 0.9846, 0.4969, 0.8544], ["O", "2a", 0.985, 0.3841, 0.083], ["O", "2a", 0.9856, 0.2413, 0.8705], ["O", "2a", 0.9882, 0.133, 0.5877]], "relaxed_in": "r²SCAN+U (U = 2.5 eV on Fe)", "starting_structure": "a calculated one from the Materials Project"}, "ground_state": {"method": "r²SCAN+U", "program": "dft", "energy_above_hull_meV_per_atom": 0}, "notes_on_the_results": {"notes": ["By their coarse meshes of k-points, the list's energies can be several meV off.", "Its opposed Fe moments are equal, as in an antiferromagnet, and it counts as ferrimagnetic only because no symmetry relates their sites. Spins are parallel out to 3.21 Å, and opposed in all of the Fe3–Fe6 pairs at 3.23 Å and in all of the Fe2–Fe4 pairs at 3.24 Å.", "This is the lowest state found from 57 collinear starts. The list's distances and energies, per Fe, are from rougher runs with fewer k-points, on the structure relaxed from parallel spins. With the two compared states relaxed and with the full k-points, this state lies 80 meV per Fe below parallel spins. The list leaves out further states, from −66 up.", "The electrons with a U may settle in several states, and this is the lowest that a search found in this cell."]}}